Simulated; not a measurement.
{"formula": "AgBiSnS3", "space_group": "P2_1/m", "property": "orbital make-up of the electronic states", "method": {"name": "r²SCAN+rVV10, with Löwdin's projections of the states", "program": "our DFT code", "known_error": "In our tests on 61 crystals, our DFT code and VASP agreed within 0.05 eV on a centre and 1 point on a share nine times in ten, but another choice of orbitals often changes a share by 10 to 60% of itself, and typically moves a centre by 0.1 eV, or by 0.3 for an early metal's d and 0.7 for a metal's p."}, "notes": ["Our DFT code projects the states on free atoms' orbitals, made orthogonal by Löwdin's method, and our own script averages over energy, so counts and shares are approximate.", "A shell's centre is the mean energy of the middle 80% of its filled states, over all its element's atoms, and its marks are the means around their 10% and 90% points. Its count includes its share of the bonds, so a formally empty shell has one too.", "Energies are from the valence-band top, and states are counted down to −12 eV, or −17 for Bi 6s, Bi 6p, Sn 5s, Sn 5p and S 3p. A shell may have gaps between its marks, so its centre is a mean and needn't be a level. Weight in a distant band can pull a mark far out, and the centre too.", "The shares of the highest filled and the lowest empty state are means over any states that are degenerate with them. Those within 0.3 eV can differ, since a flatter band nearby can outweigh that state.", "The rest of the states lies in shells that aren't named, such as most elements' outer s, or in no orbital, as between the atoms. Most metals' empty p shells aren't projected on, so their neighbours' counts and shares take in part of that weight.", "These states are calculated without spin–orbit coupling, which would split Bi 6p and Sn 5p.", "The remaining notes are on the crystal's structure and ground state.", "r²SCAN+rVV10 puts Cu's and Ag's filled d levels too high, so such a compound's gap is typically 0.6 to 1.1 eV too narrow, and can close.", "With spin–orbit coupling a gap in r²SCAN+rVV10 is usually too narrow, so it needn't be nearer the real one than the gap without."], "values": {"filled_shells": {"Ag 4d": {"electrons_per_atom": 9.8, "centre_eV": -3.9, "lower_mark_eV": -4.9, "upper_mark_eV": -1.9}, "Bi 6s": {"electrons_per_atom": 2.0, "centre_eV": -10.38, "lower_mark_eV": -14.1, "upper_mark_eV": -3.3}, "Bi 6p": {"electrons_per_atom": 2.2, "centre_eV": null, "lower_mark_eV": null, "upper_mark_eV": -1.9}, "Sn 5s": {"electrons_per_atom": 1.9, "centre_eV": -5.48, "lower_mark_eV": -8.5, "upper_mark_eV": -0.7}, "Sn 5p": {"electrons_per_atom": 1.6, "centre_eV": null, "lower_mark_eV": null, "upper_mark_eV": -1.1}, "S 3p": {"electrons_per_atom": 4.7, "centre_eV": -2.74, "lower_mark_eV": -5.5, "upper_mark_eV": -0.8}}, "shares_within_0.3_eV_of_the_valence_band_top_percent": {"S 3p": 67, "Sn 5s": 15, "Ag 4d": 6, "Bi 6s": 4, "Sn 5p": 2, "Bi 6p": 2, "the rest": 4}, "shares_within_0.3_eV_of_the_conduction_band_bottom_percent": {"Sn 5p": 39, "Bi 6p": 27, "S 3p": 13, "Ag 4d": 1, "Sn 5s": 1, "the rest": 18}, "shares_of_the_highest_filled_state_percent": {"S 3p": 69, "Sn 5s": 17, "Ag 4d": 6, "Bi 6s": 3, "Bi 6p": 1, "Sn 5p": 1, "the rest": 3}, "shares_of_the_lowest_empty_state_percent": {"Sn 5p": 46, "Bi 6p": 26, "S 3p": 8, "Ag 4d": 1, "Sn 5s": 1, "the rest": 17}}, "structure": {"cell": {"a": 8.825, "b": 3.921, "c": 8.514, "beta": 98.43}, "sites": [["Ag", "2e", 0.1026, 0.25, 0.0695], ["Bi", "2e", 0.6408, 0.25, 0.6802], ["Sn", "2e", 0.7696, 0.25, 0.2168], ["S", "2e", 0.336, 0.25, 0.581], ["S", "2e", 0.3904, 0.25, 0.1118], ["S", "2e", 0.9998, 0.25, 0.7562]], "relaxed_in": "r²SCAN+rVV10", "starting_structure": "a calculated one from the Alexandria database"}, "ground_state": {"method": "r²SCAN+rVV10", "program": "our DFT code", "energy_above_hull_meV_per_atom": 111, "magnetic_order": "none"}, "notes_on_the_results": {"notes": ["Part of Bi 6p lies far down, among the s bands, which pull its lower mark down to −12.3 eV, and can pull its centre too, which comes out at −4.64 eV, so neither is given as a value.", "Part of Sn 5p lies far down, among the s bands, which pull its lower mark down to −12.7 eV, and can pull its centre too, which comes out at −4.28 eV, so neither is given as a value."]}, "run_times": {"this_property": ["Our DFT code, r²SCAN+rVV10 single point with density of states (12 atoms, 63 k-points, 686-point k-mesh for the density of states): 30 s on 16 vCPUs (AMD EPYC)."]}}